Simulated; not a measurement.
{"formula": "CaCoSn3", "space_group": "I4mm", "property": "Bader charges", "method": {"name": "r²SCAN, with Bader's analysis of the density", "program": "our DFT code", "known_error": "In our tests on over 100 crystals, our DFT code's and VASP's mean charges of an element differed by 0.01 e in the median, and by about 0.3 e at most, in perchlorates, where our DFT code's match a calculation with all the electrons."}, "notes": ["Sites are numbered by element in the order of the structure's list, and are given only where an element's atoms differ by 0.05 e or more.", "A Bader charge is not an oxidation state: in a salt it's usually smaller, and in an alloy it also counts how the atoms share the space.", "Our own script averages the atoms' charges, and gives any maximum of the density on a bond between two like atoms of a non-metal or metalloid to those atoms.", "Electrons between the atoms, as in an electride, count as an atom's unless the density has a maximum there.", "The values leave out spin–orbit coupling.", "The remaining notes are on the crystal's structure and ground state.", "r²SCAN puts the magnetic metals Cr, Fe and Co too low in energy beside many of their compounds, so one that has been made can seem unstable, most of all where that element is among its competing phases. r²SCAN puts grey tin, the reference for Sn, about 0.1 eV per atom too far below white tin, the metal (against the real difference in Mehl et al., arXiv:2010.07168). So a metal's formation energy can be about 0.1 eV too high for each Sn atom, as our fit to measured intermetallics also finds, with a wide scatter. That changes its energy above the hull only where elemental Sn is a competing phase."], "values": {"mean_charges_e": {"Ca": 1.4, "Co": -0.61, "Sn": -0.26}, "charges_of_unlike_sites_e": {"Sn1": -0.54, "Sn2": -0.12}, "mean_basin_volumes_Å3": {"Ca": 15.4, "Co": 17.3, "Sn": 28.1}}, "structure": {"cell": {"a": 4.642, "c": 10.855}, "sites": [["Ca", "2a", 0, 0, 0], ["Co", "2a", 0, 0, 0.3327], ["Sn", "2a", 0, 0, 0.5542], ["Sn", "4b", 0, 0.5, 0.2474]], "relaxed_in": "r²SCAN", "starting_structure": "a calculated one from the Open Quantum Materials Database"}, "ground_state": {"method": "r²SCAN", "program": "our DFT code", "energy_above_hull_meV_per_atom": 94, "magnetic_order": "none"}, "run_times": {"this_property": ["Our DFT code, r²SCAN single point with Bader charges (5 atoms, 864 k-points): 41 s on 4 vCPUs (Intel Xeon)."]}}